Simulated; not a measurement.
{"formula": "La2MnIr3Sb4", "space_group": "P-4m2", "property": "orbital make-up of the electronic states", "method": {"name": "r²SCAN, with Löwdin's projections of the states", "program": "our DFT code", "known_error": "In our tests on 61 crystals, our DFT code and VASP agreed within 0.05 eV on a centre and 1 point on a share nine times in ten, but another choice of orbitals often changes a share by 10 to 60% of itself, and typically moves a centre by 0.1 eV, or by 0.3 for an early metal's d and 0.7 for a metal's p."}, "notes": ["Our DFT code projects the states on free atoms' orbitals, made orthogonal by Löwdin's method, and our own script averages over energy, so counts and shares are approximate.", "A shell's centre is the mean energy of the middle 80% of its filled states, over all its element's atoms, and its marks are the means around their 10% and 90% points. Its count includes its share of the bonds, so a formally empty shell has one too.", "Energies are from the Fermi level, and states are counted down to −12 eV, or −17 for La 5d, Sb 5s and Sb 5p. A shell may have gaps between its marks, so its centre is a mean and needn't be a level. Weight in a distant band can pull a mark far out, and the centre too.", "Densities of states are of both spins, and are converged to about 5%, except beside narrow peaks and in dips. Those at the Fermi level are averaged over about 0.1 eV, so beside a steep edge they take in its tail.", "The rest of the states lies in shells that aren't named, such as most elements' outer s, or in no orbital, as between the atoms. Most metals' empty p shells aren't projected on, so their neighbours' counts and shares take in part of that weight.", "The d shell of La is wide enough to take in part of the neighbours' states, so its weight in the filled states and at the Fermi level can be too high.", "The f shell of La is empty in the free atom, so its count is mixed in from other states, and its weight in the filled states and at the Fermi level depends much on the projection.", "These states are calculated without spin–orbit coupling, which would split Ir 5d and Sb 5p.", "The remaining notes are on the crystal's structure and ground state.", "r²SCAN can give a metal moments that are too large, or that the real one lacks, and can choose the wrong order."], "caution": "The crystal's structure or ground state is in some doubt; see the notes after the results.", "structure": {"cell": {"a": 4.569, "c": 10.684}, "sites": [["La", "2g", 0, 0.5, 0.252], ["Mn", "1a", 0, 0, 0], ["Ir", "1b", 0.5, 0.5, 0], ["Ir", "2g", 0, 0.5, 0.6189], ["Sb", "1c", 0.5, 0.5, 0.5], ["Sb", "1d", 0, 0, 0.5], ["Sb", "2g", 0, 0.5, 0.8644]], "relaxed_in": "r²SCAN", "starting_structure": "a calculated one from the Alexandria database"}, "values": {"filled_shells": {"La 5d": {"electrons_per_atom": 2.2, "centre_eV": -2.55, "lower_mark_eV": null, "upper_mark_eV": -0.4}, "La 4f": {"electrons_per_atom": 0.2, "centre_eV": -1.62, "lower_mark_eV": -4.8, "upper_mark_eV": -0.2}, "Mn 3d": {"electrons_per_atom": 5.6, "centre_eV": -3.35, "lower_mark_eV": -4.6, "upper_mark_eV": -1.3}, "Ir 5d": {"electrons_per_atom": 8.2, "centre_eV": -2.83, "lower_mark_eV": -5.1, "upper_mark_eV": -1.0}, "Sb 5s": {"electrons_per_atom": 1.5, "centre_eV": -10.34, "lower_mark_eV": -11.8, "upper_mark_eV": -5.7}, "Sb 5p": {"electrons_per_atom": 3.4, "centre_eV": -4.05, "lower_mark_eV": -6.3, "upper_mark_eV": -1.0}}, "states_at_the_fermi_level_per_eV_per_atom": 0.42, "mean_states_per_eV_per_atom_in_ranges_from_the_fermi_level": {"−1.5 to 0 eV": 0.64, "−0.3 to 0 eV": 0.52, "0 to 0.3 eV": 0.36, "0 to 1.5 eV": 0.45}, "shares_at_the_fermi_level_percent": {"Ir 5d": 29, "La 5d": 22, "Sb 5p": 21, "Mn 3d": 12, "La 4f": 5, "Sb 5s": 3, "the rest": 9}, "states_at_the_fermi_level_per_eV_per_atom_of_its_element": {"La 5d": 0.46, "La 4f": 0.098, "Mn 3d": 0.48, "Ir 5d": 0.4, "Sb 5s": 0.035, "Sb 5p": 0.22}}, "ground_state": {"method": "r²SCAN", "program": "our DFT code", "energy_above_hull_meV_per_atom": 97, "magnetic_order": "ferromagnetic", "kind_of_order_is_decided_in_this_method": false}, "notes_on_the_results": {"notes": ["Part of La 5d lies far down, among the s bands, which pull its lower mark down to −7.9 eV, so that isn't given as a value.", "Within 1.5 eV of the Fermi level the density of states, per eV and atom and averaged over about 0.1 eV, is highest (0.84) at −1.00 eV. Within 1.5 eV of the Fermi level it is lowest (0.29) at +0.45 eV.", "The remaining notes are on the crystal's structure and ground state.", "The magnetic order is undecided, since the lowest states are too close to rank with confidence."]}, "run_times": {"this_property": ["Our DFT code, r²SCAN single point with density of states (10 atoms, 256 k-points, 1,350-point k-mesh for the density of states, spin-polarised): 88 s on 16 vCPUs (AMD EPYC)."]}}